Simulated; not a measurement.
{"formula": "Sc2Ir", "space_group": "Fd-3m", "property": "phonon spectrum", "method": {"name": "harmonic phonons by finite displacements in r²SCAN", "program": "The DFT code for the forces and phonopy 4.13 for the interpolation, with our own scripts for the force constants and sums", "known_error": "In our tests on crystals that r²SCAN makes metals without moments, the entropy at 298 K was typically 2% from the measured one and at worst 13% too low (13 crystals), the highest optical frequency at Γ, without any longitudinal shift, typically 4% and at worst 14% (14), and the zone's boundary wasn't tested."}, "notes": ["The force constants are from frozen waves at 3 distinct wavevectors, on a superlattice that is at least 17 Å across.", "The electrons are smeared by 0.15 eV, which weakens any anomaly that comes from the Fermi surface.", "The sums over the modes are given whether or not the crystal survives to each temperature, and leave out anharmonicity, thermal expansion and the electrons' part.", "The k-points can move a metal's low modes far: in our tests a denser mesh raised one by half in one metal, and made a large imaginary one real in another.", "An instability that the Fermi surface causes between the calculated wavevectors could be missed, as could a weak one to a uniform strain.", "The Debye temperature is that of a Debye spectrum with the same mean frequency, and can lie far from the usual one, which rests on the sound waves.", "The dispersion's lines are in the reciprocal axes of the conventional cell, and run from Γ up to the wave that doubles the primitive cell. A point with * is interpolated, which is least sure for the lowest branches, and can make a real mode imaginary.", "The values leave out spin–orbit coupling.", "The remaining notes are on the crystal's structure and ground state.", "A real form can lie above another if it is made at high pressure or temperature. DFT can also misrank two forms, as r²SCAN puts rutile above anatase, and hcp Co above bcc."], "values": {"has_imaginary_modes": false, "highest_frequency_cm-1": 302, "optical_frequencies_at_gamma_cm-1": [44, 44, 44, 65, 65, 76, 76, 76, 78, 78, 78, 78, 83, 83, 86, 86, 86, 99, 108, 108, 108, 114, 114, 114, 124, 124, 129, 129, 129, 147, 147, 159, 159, 159, 168, 168, 168, 190, 190, 190, 195, 195, 195, 199, 209, 209, 209, 222, 222, 222, 222, 234, 234, 234, 236, 236, 236, 244, 244, 258, 258, 258, 264, 264, 264, 270, 292, 292, 292], "frequencies_at_zone_boundary_cm-1": {"X": [33, 33, 59, 59, 60, 60, 71, 71, 77, 77, 80, 80, 84, 84, 84, 84, 91, 91, 93, 93, 95, 95, 104, 104, 104, 104, 124, 124, 131, 131, 140, 140, 143, 143, 155, 155, 159, 159, 170, 170, 171, 171, 181, 181, 194, 194, 197, 197, 204, 204, 218, 218, 219, 219, 220, 220, 222, 222, 245, 245, 247, 247, 253, 253, 260, 260, 280, 280, 291, 291, 295, 295], "L": [33, 33, 50, 50, 56, 62, 62, 66, 72, 80, 80, 80, 83, 83, 85, 87, 87, 89, 89, 91, 93, 98, 104, 104, 106, 106, 125, 128, 128, 132, 140, 140, 150, 150, 156, 156, 162, 162, 163, 164, 172, 174, 174, 182, 194, 197, 197, 202, 203, 203, 212, 217, 217, 227, 227, 229, 236, 239, 239, 241, 241, 246, 259, 259, 260, 262, 273, 276, 276, 290, 290, 302]}, "dispersion_cm-1": {"(ζ, 0, 0)": {"ζ = 0": [0, 0, 0, 44, 44, 44, 65, 65, 76, 76, 76, 77, 78, 78, 78, 83, 83, 87, 87, 87, 99, 108, 108, 108, 114, 114, 114, 124, 124, 129, 129, 129, 147, 147, 159, 159, 159, 168, 168, 168, 190, 190, 190, 195, 195, 195, 199, 209, 209, 209, 222, 222, 222, 223, 234, 234, 234, 236, 236, 236, 244, 244, 258, 258, 258, 264, 264, 264, 270, 292, 292, 292], "ζ = 1/2*": [27, 27, 48, 49, 49, 62, 67, 67, 75, 76, 76, 77, 80, 83, 84, 84, 84, 86, 86, 93, 97, 104, 104, 105, 112, 112, 120, 121, 130, 130, 134, 134, 141, 152, 156, 156, 158, 163, 163, 167, 182, 182, 183, 186, 190, 190, 202, 209, 209, 210, 217, 223, 224, 224, 224, 232, 232, 233, 240, 240, 244, 244, 245, 248, 255, 259, 278, 281, 281, 288, 294, 294], "ζ = 1": [33, 33, 59, 59, 60, 60, 71, 71, 77, 77, 80, 80, 84, 84, 84, 84, 91, 91, 93, 93, 95, 95, 104, 104, 104, 104, 124, 124, 131, 131, 140, 140, 143, 143, 155, 155, 159, 159, 170, 170, 171, 171, 181, 181, 194, 194, 197, 197, 204, 204, 218, 218, 219, 219, 220, 220, 222, 222, 245, 245, 247, 247, 253, 253, 260, 260, 280, 280, 291, 291, 295, 295]}, "(ζ, ζ, 0)": {"ζ = 0": [0, 0, 0, 44, 44, 44, 65, 65, 76, 76, 76, 77, 78, 78, 78, 83, 83, 87, 87, 87, 99, 108, 108, 108, 114, 114, 114, 124, 124, 129, 129, 129, 147, 147, 159, 159, 159, 168, 168, 168, 190, 190, 190, 195, 195, 195, 199, 209, 209, 209, 222, 222, 222, 223, 234, 234, 234, 236, 236, 236, 244, 244, 258, 258, 258, 264, 264, 264, 270, 292, 292, 292], "ζ = 1/2*": [31, 31, 49, 53, 58, 64, 66, 72, 75, 76, 76, 79, 80, 81, 82, 86, 87, 89, 91, 92, 95, 100, 103, 105, 106, 110, 125, 125, 127, 130, 139, 140, 145, 148, 149, 157, 159, 161, 165, 172, 173, 178, 179, 185, 190, 194, 196, 204, 206, 208, 214, 216, 220, 223, 224, 227, 227, 232, 240, 242, 245, 251, 251, 260, 260, 261, 271, 280, 282, 288, 295, 298], "ζ = 1": [33, 33, 59, 59, 60, 60, 71, 71, 77, 77, 80, 80, 84, 84, 84, 84, 91, 91, 93, 93, 95, 95, 104, 104, 104, 104, 124, 124, 131, 131, 140, 140, 143, 143, 155, 155, 159, 159, 170, 170, 171, 171, 181, 181, 194, 194, 197, 197, 204, 204, 218, 218, 219, 219, 220, 220, 222, 222, 245, 245, 247, 247, 253, 253, 260, 260, 280, 280, 291, 291, 295, 295]}, "(ζ, ζ, ζ)": {"ζ = 0": [0, 0, 0, 44, 44, 44, 65, 65, 76, 76, 76, 77, 78, 78, 78, 83, 83, 87, 87, 87, 99, 108, 108, 108, 114, 114, 114, 124, 124, 129, 129, 129, 147, 147, 159, 159, 159, 168, 168, 168, 190, 190, 190, 195, 195, 195, 199, 209, 209, 209, 222, 222, 222, 223, 234, 234, 234, 236, 236, 236, 244, 244, 258, 258, 258, 264, 264, 264, 270, 292, 292, 292], "ζ = 1/4*": [22, 22, 45, 46, 46, 60, 67, 67, 73, 73, 78, 78, 80, 81, 81, 84, 84, 89, 89, 89, 97, 104, 106, 106, 110, 110, 122, 124, 124, 127, 140, 140, 141, 141, 159, 161, 161, 164, 164, 164, 181, 181, 186, 187, 195, 196, 196, 207, 207, 210, 212, 224, 224, 230, 230, 234, 235, 237, 237, 237, 241, 241, 252, 252, 253, 263, 275, 276, 276, 291, 291, 297], "ζ = 1/2": [33, 33, 50, 50, 56, 62, 62, 66, 72, 80, 80, 80, 83, 83, 85, 87, 87, 89, 89, 91, 93, 98, 104, 104, 106, 106, 125, 128, 128, 132, 140, 140, 150, 150, 156, 156, 162, 162, 163, 164, 172, 174, 174, 182, 194, 197, 197, 202, 203, 203, 212, 217, 217, 227, 227, 229, 236, 239, 239, 241, 241, 246, 259, 259, 260, 262, 273, 276, 276, 290, 290, 302]}}, "density_of_states": {"bin_width_cm-1": 20, "percent_of_modes": [0, 3, 4, 10, 13, 6, 7, 7, 7, 7, 9, 8, 9, 5, 5, 0]}, "mean_frequency_cm-1": 160, "mean_frequency_by_element_cm-1": {"Sc": 197, "Ir": 86}, "debye_temperature_of_the_mean_frequency_K": 306, "widest_gap_cm-1": 0, "zero_point_energy_meV_per_atom": 29.7, "vibrational_free_energy_meV_per_atom": {"50 K": 29, "100 K": 24, "200 K": 4, "298 K": -28, "600 K": -168, "1000 K": -414}, "vibrational_entropy_J_per_K_mol_atoms": {"50 K": 4.5, "100 K": 12.9, "200 K": 26.4, "298 K": 35.5, "600 K": 52.4, "1000 K": 65.0}, "isochoric_heat_capacity_J_per_K_mol_atoms": {"50 K": 8.1, "100 K": 16.3, "200 K": 22.0, "298 K": 23.5, "600 K": 24.6, "1000 K": 24.8}, "isochoric_specific_heat_at_298_K_J_per_g_K": 0.25, "mean_on_site_force_constant_N_per_m": {"Sc": 112, "Ir": 97}, "rms_displacement_along_one_axis_at_298_K_Å": {"Sc": 0.09, "Ir": 0.094}, "rms_displacement_along_one_axis_at_0_K_Å": {"Sc": 0.047, "Ir": 0.035}}, "structure": {"origin_choice": 2, "cell": {"a": 12.273}, "sites": [["Sc", "16c", 0, 0, 0], ["Sc", "48f", 0.4367, 0.125, 0.125], ["Ir", "32e", 0.2156, 0.2156, 0.2156]], "relaxed_in": "r²SCAN", "starting_structure": "a calculated one from the Materials Project"}, "ground_state": {"method": "r²SCAN", "program": "dft", "energy_above_hull_meV_per_atom": 49, "magnetic_order": "none"}, "notes_on_the_results": {"notes": ["The zone's boundary is listed only where a wave doubles the cell. The softest mode there has 89% of its kinetic energy on Ir and 11% on Sc, and moves the atoms mostly across the wavevector.", "The spectrum has no gap wider than 6 cm⁻¹.", "The remaining notes are on the crystal's structure and ground state.", "Another structure of this formula, one built by analogy in space group I4/mcm, lies 23 meV per atom below the crystal."]}, "run_times": {"this_property": ["r²SCAN single point (24 atoms, 6×6×6 k-mesh): 44 s on 4 vCPUs (AMD EPYC).", "r²SCAN single point, 21 runs: from 1.7 min (24 atoms, 6×6×6 k-mesh) to 5.9 min (48 atoms, 108 k-points) on 16 vCPUs (AMD EPYC), summing to 75 min.", "phonopy, phonon spectrum and thermal properties from given force constants (24 atoms): 2 s on 4 vCPUs (AMD EPYC).", "phonopy, phonon density of states from given force constants (24 atoms): 2 s on 4 vCPUs (AMD EPYC).", "phonopy, phonon dispersion from given force constants (24 atoms): 2 s on 4 vCPUs (AMD EPYC).", "Together these used 20 vCPU-hours."]}}